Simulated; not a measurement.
{"material": "Pd(111) on Al-ended Ta₂AlC(0001) (211 MAX structure)", "family": "metal films on ceramics with which they would react", "design": {"metal": "Pd(111)", "substrate": "Ta2AlC(0001):Al"}, "interface": "Pd(111) on Al-ended Ta₂AlC(0001) (211 MAX structure)", "metal_structure": "fcc", "model": "A clean film on a clean face, at 0 K. It is strained to a common cell with at least six of its atoms to a layer, and never to a smaller one or a multiple of that, even where the two lattices match, so it usually meets the face at many different sites. The work of adhesion is the work to part them, or twice the metal's surface energy if that is less. The contact angle follows from it by the Young–Dupré equation.", "method": "r²SCAN+rVV10 with PAW at 450 eV, in the DFT code. The learned potential PET-MAD searched for the face's reconstruction and the film's placing, and DFT relaxed the lowest that it found, with the ceramic's lower half held and the film's outer layers rigid. There is no dipole correction. Each material's crystal and surface energy, and an insulator's band edges, were calculated once beforehand, and aren't among this design's timed runs.", "check_against_measurements": {"summary": "This method failed its check. On 45 pairs that would react, changes in the work of adhesion were 1.3 J/m² from those of liquid drops, mostly read at second hand, where 0.45 was allowed and predicting none gives 0.94. Under half of the large changes had the right sign. The drops' works were divided by 0.78, for temperature. A real drop lies on the products of its reaction, while this film lies on the unreacted crystal. The angle was not scored, and the height and any barrier are unchecked.", "properties": {}}, "warnings": ["This face's ending names its highest atoms, or an ionic crystal's highest cation, which needn't make up its whole outer plane."], "work_of_adhesion_J_per_m2": 3.78, "work_to_part_J_per_m2": 4.98, "work_to_part_before_sides_relax_J_per_m2": 5.11, "work_to_part_by_PET_MAD_J_per_m2": 4.25, "given_back_as_sides_relax_J_per_m2": {"film": 0.07, "ceramic": 0.06}, "contact_angle_degrees": 0, "metal_surface_energy_J_per_m2": 1.89, "ceramic_surface_energy_mean_of_both_faces_J_per_m2": 2.78, "first_layer_above_highest_ceramic_atom_angstrom": 2.04, "first_layer_to_nearest_ceramic_atom": {"Pd–Al": {"least_angstrom": 2.32, "mean_angstrom": 2.43, "film_atoms": 9, "film_atoms_near_the_least": 9, "near_means_within_angstrom": 0.35}, "Pd–Ta": {"least_angstrom": 4.16, "mean_angstrom": 4.46, "film_atoms": 9, "film_atoms_near_the_least": 7, "near_means_within_angstrom": 0.35}, "Pd–C": {"least_angstrom": 5.44, "mean_angstrom": 5.68, "film_atoms": 9, "film_atoms_near_the_least": 8, "near_means_within_angstrom": 0.35}}, "in_the_top_angstrom_of_a_cell_of_the_bare_face": "1 Al", "area_angstrom2": 57.1, "film_principal_strains": [-0.0165, -0.0165], "angle_as_laid_between_film_shortest_in_plane_bond_and_face_shortest_repeat_degrees": 19.1, "k_mesh": [4, 4, 1], "crystals": ["Ta₂AlC is indexed in P63/mmc, with a = 3.069 Å, c = 13.909 Å, as DFT relaxed it. It started from the Materials Project's entry mp-1025441, which PET-MAD relaxed first."], "structure_relaxed_by_PET_MAD": {"cell_angstrom": [[-7.672, 2.658, 0.0], [-6.137, -5.315, 0.0], [0.0, 0.0, 31.696]], "elements": ["Al", "Al", "Al", "Al", "Al", "Al", "Al", "Ta", "Ta", "Ta", "Ta", "Ta", "Ta", "Ta", "C", "C", "C", "C", "C", "C", "C", "Ta", "Ta", "Ta", "Ta", "Ta", "Ta", "Ta", "Al", "Al", "Al", "Al", "Al", "Al", "Al", "Ta", "Ta", "Ta", "Ta", "Ta", "Ta", "Ta", "C", "C", "C", "C", "C", "C", "C", "Ta", "Ta", "Ta", "Ta", "Ta", "Ta", "Ta", "Pd", "Pd", "Pd", "Pd", "Pd", "Pd", "Pd", "Pd", "Pd", "Pd", "Pd", "Pd", "Pd", "Pd", "Pd", "Pd", "Pd", "Pd", "Pd", "Pd", "Pd", "Pd", "Pd", "Pd", "Pd", "Pd", "Pd", "Pd", "Pd", "Pd", "Pd", "Pd", "Pd", "Pd", "Pd", "Pd"], "positions_angstrom": [[-4.639, 1.126, 17.265], [-8.964, -1.859, 17.26], [-7.834, -4.584, 17.258], [-5.982, -1.658, 17.263], [-12.434, -1.712, 17.266], [-3.039, -1.934, 17.258], [-7.698, 0.871, 17.162], [-9.2, -3.544, 14.97], [-7.65, -0.892, 14.972], [-6.15, -3.536, 14.98], [-4.581, -0.874, 14.979], [-10.732, -0.908, 14.98], [-1.542, -0.897, 14.97], [-6.137, 1.786, 14.976], [-10.738, -2.66, 13.716], [-9.201, -0.009, 13.73], [-7.666, -2.656, 13.714], [-6.125, 0.004, 13.73], [-4.597, -2.658, 13.743], [-3.061, -0.002, 13.713], [-0.002, 0.004, 13.73], [-4.602, 0.889, 12.457], [-9.201, -1.77, 12.456], [-7.669, -4.431, 12.456], [-6.127, -1.77, 12.459], [-12.277, -1.766, 12.46], [-3.068, -1.778, 12.459], [-7.669, 0.886, 12.462], [-9.206, -3.543, 10.207], [-7.672, -0.886, 10.207], [-6.137, -3.543, 10.207], [-4.603, -0.886, 10.207], [-10.74, -0.886, 10.207], [-1.534, -0.886, 10.207], [-6.137, 1.772, 10.207], [-4.601, 0.886, 7.965], [-9.204, -1.771, 7.965], [-7.67, -4.429, 7.965], [-6.136, -1.771, 7.965], [-12.273, -1.771, 7.965], [-3.067, -1.771, 7.965], [-7.67, 0.886, 7.965], [-10.738, -2.657, 6.7], [-9.204, 0.001, 6.7], [-7.67, -2.657, 6.7], [-6.135, 0.001, 6.7], [-4.601, -2.657, 6.7], [-3.067, 0.001, 6.7], [-13.807, -2.657, 6.7], [-9.203, -3.542, 5.5], [-7.669, -0.885, 5.5], [-6.135, -3.542, 5.5], [-4.6, -0.885, 5.5], [-10.738, -0.885, 5.5], [-1.532, -0.885, 5.5], [-6.135, 1.773, 5.5], [-7.195, -1.766, 19.316], [-5.099, -0.07, 19.297], [-9.17, -3.543, 19.162], [-4.566, -2.656, 19.171], [-2.475, -0.828, 19.305], [-6.54, -4.415, 19.286], [-9.72, -0.821, 19.291], [-7.621, 0.893, 19.475], [-11.688, -2.712, 19.31], [-8.674, -2.066, 21.624], [-6.599, -0.306, 21.685], [-10.685, -3.85, 21.621], [-6.09, -2.939, 21.62], [-4.041, -1.186, 21.622], [-8.134, -4.7, 21.619], [-11.218, -1.176, 21.621], [-9.177, 0.598, 21.682], [-13.245, -2.933, 21.683], [-10.185, -2.352, 23.949], [-8.139, -0.581, 23.949], [-6.094, 1.191, 23.949], [-7.628, -3.238, 23.949], [-5.582, -1.466, 23.949], [-3.536, 0.305, 23.949], [-5.071, -4.124, 23.949], [-3.025, -2.352, 23.949], [-0.979, -0.581, 23.949], [-7.116, -1.762, 26.196], [-5.071, 0.01, 26.196], [-9.162, -3.534, 26.196], [-4.559, -2.648, 26.196], [-2.513, -0.876, 26.196], [-6.605, -4.419, 26.196], [-9.674, -0.876, 26.196], [-7.628, 0.896, 26.196], [-11.719, -2.648, 26.196]]}, "structure_relaxed_by_DFT": {"cell_angstrom": [[-7.672, 2.658, 0.0], [-6.137, -5.315, 0.0], [0.0, 0.0, 31.696]], "elements": ["Al", "Al", "Al", "Al", "Al", "Al", "Al", "Ta", "Ta", "Ta", "Ta", "Ta", "Ta", "Ta", "C", "C", "C", "C", "C", "C", "C", "Ta", "Ta", "Ta", "Ta", "Ta", "Ta", "Ta", "Al", "Al", "Al", "Al", "Al", "Al", "Al", "Ta", "Ta", "Ta", "Ta", "Ta", "Ta", "Ta", "C", "C", "C", "C", "C", "C", "C", "Ta", "Ta", "Ta", "Ta", "Ta", "Ta", "Ta", "Pd", "Pd", "Pd", "Pd", "Pd", "Pd", "Pd", "Pd", "Pd", "Pd", "Pd", "Pd", "Pd", "Pd", "Pd", "Pd", "Pd", "Pd", "Pd", "Pd", "Pd", "Pd", "Pd", "Pd", "Pd", "Pd", "Pd", "Pd", "Pd", "Pd", "Pd", "Pd", "Pd", "Pd", "Pd", "Pd"], "positions_angstrom": [[-4.657, 1.132, 17.208], [-8.956, -1.837, 17.205], [-7.824, -4.594, 17.205], [-5.978, -1.674, 17.208], [-12.422, -1.698, 17.209], [-3.053, -1.933, 17.205], [-7.683, 0.877, 17.123], [-9.201, -3.543, 14.929], [-7.654, -0.889, 14.926], [-6.149, -3.539, 14.934], [-4.587, -0.871, 14.933], [-10.73, -0.902, 14.934], [-1.539, -0.894, 14.924], [-6.137, 1.784, 14.927], [-10.739, -2.66, 13.678], [-9.202, -0.008, 13.687], [-7.671, -2.654, 13.676], [-6.128, 0.006, 13.687], [-4.599, -2.656, 13.706], [-3.063, 0.002, 13.676], [-0.005, 0.005, 13.687], [-4.601, 0.888, 12.424], [-9.204, -1.772, 12.424], [-7.67, -4.428, 12.424], [-6.132, -1.77, 12.428], [-12.274, -1.768, 12.429], [-3.068, -1.774, 12.428], [-7.67, 0.887, 12.425], [-9.206, -3.543, 10.207], [-7.672, -0.886, 10.207], [-6.137, -3.543, 10.207], [-4.603, -0.886, 10.207], [-10.74, -0.886, 10.207], [-1.534, -0.886, 10.207], [-6.137, 1.772, 10.207], [-4.601, 0.886, 7.965], [-9.204, -1.771, 7.965], [-7.67, -4.429, 7.965], [-6.136, -1.771, 7.965], [-12.273, -1.771, 7.965], [-3.067, -1.771, 7.965], [-7.67, 0.886, 7.965], [-10.738, -2.657, 6.7], [-9.204, 0.001, 6.7], [-7.67, -2.657, 6.7], [-6.135, 0.001, 6.7], [-4.601, -2.657, 6.7], [-3.067, 0.001, 6.7], [-13.807, -2.657, 6.7], [-9.203, -3.542, 5.5], [-7.669, -0.885, 5.5], [-6.135, -3.542, 5.5], [-4.6, -0.885, 5.5], [-10.738, -0.885, 5.5], [-1.532, -0.885, 5.5], [-6.135, 1.773, 5.5], [-7.191, -1.757, 19.274], [-5.098, -0.062, 19.243], [-9.167, -3.535, 19.093], [-4.563, -2.651, 19.141], [-2.471, -0.821, 19.258], [-6.537, -4.411, 19.238], [-9.716, -0.813, 19.239], [-7.62, 0.898, 19.445], [-11.688, -2.709, 19.265], [-8.677, -2.064, 21.568], [-6.598, -0.305, 21.636], [-10.687, -3.848, 21.566], [-6.093, -2.936, 21.576], [-4.044, -1.184, 21.573], [-8.138, -4.698, 21.564], [-11.221, -1.174, 21.574], [-9.184, 0.598, 21.632], [-13.249, -2.926, 21.635], [-10.193, -2.358, 23.886], [-8.147, -0.586, 23.886], [-6.101, 1.186, 23.886], [-7.636, -3.243, 23.886], [-5.59, -1.472, 23.886], [-3.544, 0.3, 23.886], [-5.078, -4.129, 23.886], [-3.033, -2.358, 23.886], [-0.987, -0.586, 23.886], [-7.124, -1.767, 26.133], [-5.078, 0.005, 26.133], [-9.17, -3.539, 26.133], [-4.567, -2.653, 26.133], [-2.521, -0.881, 26.133], [-6.613, -4.424, 26.133], [-9.681, -0.881, 26.133], [-7.636, 0.891, 26.133], [-11.727, -2.653, 26.133]]}, "work_of_adhesion_is_capped": "The calculated work to part is larger than the metal's own work of cohesion, so the work of adhesion is the latter. The work to part is the interface's, and a margin of under about 0.1 J/m² doesn't settle which would break first.", "notes_on_the_results": {"warnings": ["By PET-MAD's energies of known phases, these two would react, by 0.38 eV an atom. This is their contact before any new phase has grown."]}, "run_times": ["search of a film's placings with PET-MAD (92 atoms): 48 s on 16 vCPUs (Intel Xeon).", "r²SCAN+rVV10 relaxation of a slab, 5 runs (36 to 92 atoms): 39 to 398 s each on 16 vCPUs (AMD EPYC, Intel Xeon)."]}